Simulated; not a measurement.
{"formula": "Rb3Pb2USe6", "space_group": "C2/m", "property": "magnetic ground state among collinear orders", "method": {"name": "r²SCAN+rVV10", "program": "dft", "known_error": "On compounds of Ce, Yb and the actinides in our tests, it told rightly whether a magnet has a net moment or is an antiferromagnet in 29 of 41, and gave moments to 30 of 43 that have no magnetic order. Its competing phases and elements may have used any of our builds. Put on one zero, their energies agreed within 0.13 meV per atom in nine of ten, but about one magnetic run in fifty ended in another state."}, "notes": ["The moments are spins alone, and a site's is that within a sphere whose radius is about 0.4 of its atom's shortest bond.", "A label such as Se1 counts that element's sites, in the structure's order.", "The values with spin–orbit coupling rest on a further run, with no atom moved and the spins started along c. All the others leave it out. A small change in an actinide's spin doesn't show that the coupling matters little.", "A partly filled 5f shell has several states in r²SCAN, and a calculation can end in one that is up to 0.1 eV per atom above the lowest, with another gap and another ranking of the magnetic orders.", "The moments on uranium are the spins alone, without the orbital moment, which opposes the spin and is usually as large or larger. The real moments on uranium, and their order, may be quite different, or they may vanish.", "r²SCAN puts the filled 5f levels of uranium too high and the empty ones too low, so the real gap may be much wider than r²SCAN's.", "With spin–orbit coupling a gap in r²SCAN+rVV10 is usually too narrow, so it needn't be nearer the real one than the gap without."], "caution": "Some of these results are doubtful; see the notes after them.", "values": {"magnetic_order": "antiferromagnetic", "kind_of_order_is_decided_in_this_method": true, "net_moment_μB_per_formula_unit": 0.0, "site_moments_μB": {"U": [1.36, -1.36], "Se1": [0.06, -0.06], "Se2": [0.05, -0.05]}, "with_spin_orbit": {"sizes_of_spin_moments_μB": {"U": 1.22}}, "without_it_on_the_same_k_points": {"sizes_of_spin_moments_μB": {"U": 1.36}}, "list_of_orders": [{"order": "the ground state's order (spins opposed in half of the U–U pairs at 7.57 Å and none at 8.16 Å)", "energy_meV_per_magnetic_atom": -0.7}, {"order": "spins opposed in all of the U–U pairs at 7.57 Å and all at 8.16 Å", "energy_meV_per_magnetic_atom": -0.7}, {"order": "spins opposed in half of the U–U pairs at 7.57 Å and all at 8.16 Å", "energy_meV_per_magnetic_atom": -0.7}, {"order": "spins opposed in all of the U–U pairs at 7.57 Å and none at 8.16 Å", "energy_meV_per_magnetic_atom": -0.6}, {"order": "parallel spins", "energy_meV_per_magnetic_atom": 0}]}, "structure": {"cell": {"a": 7.588, "b": 13.09, "c": 8.156, "beta": 107.89}, "sites": [["Rb", "2a", 0, 0, 0], ["Rb", "4g", 0, 0.3223, 0], ["Pb", "4h", 0, 0.1648, 0.5], ["U", "2d", 0, 0.5, 0.5], ["Se", "4i", 0.2664, 0, 0.705], ["Se", "8j", 0.2184, 0.3477, 0.7002]], "relaxed_in": "r²SCAN+rVV10", "starting_structure": "a calculated one from the Alexandria database"}, "ground_state": {"method": "r²SCAN+rVV10", "program": "dft", "energy_above_hull_meV_per_atom": 0}, "notes_on_the_results": {"notes": ["By their coarse meshes of k-points, the list's energies can be several meV off.", "Spins are opposed in half of the U–U pairs at 7.57 Å and in all at 7.59 Å. The spins form alternating (110) layers, 6.3 Å apart. With its spins parallel, the net moment is 1.00 μB per formula unit, which counts the spin outside the spheres too. The spins lie 7.6 Å or more apart and hardly couple, so they would be paramagnetic at all but the lowest temperatures.", "This is the lowest state found from seven collinear starts. The list's distances and energies, per U, are from rougher runs with fewer k-points, on the structure relaxed from parallel spins. With the full k-points, and relaxed only where that promised a gain, this state lies 0.6 meV per U below parallel spins. Relaxing this order promised next to no gain, so its structure is the one to which the parallel start relaxed. The list leaves out further states, from −0.4 up.", "The ground state's band edges weren't searched for again with spin–orbit coupling, so its gap with that may be too wide."]}}